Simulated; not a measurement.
{"material": "amorphous SiO₂/largely crystalline HfO₂ with an oxide layer of 75% Ti and 25% Lu", "family": "dipole layers between amorphous silica and largely crystalline hafnia", "design": {"dopant": "Ti", "codopant": "Lu", "share": 25}, "added_cations_1e14_per_cm2": {"Lu": 1.81, "Ti": 5.44}, "method": "Learned potentials made this structure. NEP89 quenched the two films, and PET-MAD relaxed them, and then, with every mass set to 25 u, melted the middle of the stack at 5000 K, held it at 3200 K for 4.5 ps, cooled it to 1400 K in 9 ps and then to 100 K, and relaxed it. r²SCAN at 500 eV (PAW, Γ point, dipole correction) then relaxed it for up to 12 steps, towards 0.12 eV/Å. Atoms tagged 0 stayed where the potentials put them, and those tagged 2 moved as one body. The undoped stacks' and crystalline oxides' values were calculated beforehand in the DFT code, with the same PAW files. A threshold shift is the vacuum step of a blank, which is the same stack with a layer of HfO₂, less this stack's.", "check_against_measurements": "This method missed its check: for six elements, differences between mean shifts were 0.32 V off, where 0.25 was allowed and predicting no change gives 0.44. That supports a large change's direction, and not its size. The other quantities are unchecked. No measured shift was compared for Lu. Measured with Ti alone, in other stacks: about +0.25 V for 1 nm of its oxide (Maeng et al., Applied Physics Letters 96, 082905, 2010).", "limits": "There is no silicon channel, gate metal or fixed charge, and the layer was put at the interface by hand. The potentials have no explicit long-range electrostatics. PET-MAD's energies favour large dipoles more than r²SCAN's do, so it probably exaggerates differences between layers. The slab's free faces can set its gap. The melt's height is fixed by an assumed volume for each oxide, which the added thickness mostly repeats.", "note": "This is one small glass. Its step scatters from glass to glass by 0.6 to 1.2 V, depending on the layer, so only the mean of many is a prediction. A state's shares are as the DFT code divides it among the atoms, and another division would give other shares.", "zero_of_the_shifts": "The blank only adds HfO₂ to HfO₂, which should shift nothing, yet its vacuum step lies 0.26 ± 0.05 V from that of the stack with no layer, for an unknown cause. So the zero of these shifts is unsure by about that much, and those from the blank were mostly more negative than the measured ones. This layer's mean shift is negative from the blank and positive from the stack with no layer, so the calculation doesn't show which way it moves a threshold.", "threshold_shift_of_all_cells_V": {"mean": -0.099, "standard_error": 0.064, "cells": 126, "mean_from_the_stack_with_no_layer": 0.167}, "r2SCAN": {"vacuum_step_hafnia_less_silica_eV": -1.525, "slab_gap_eV": 3.457, "highest_filled_state_shares": {"Si": 0.0, "O": 0.94, "Hf": 0.04, "Ti": 0.01, "Lu": 0.01}, "lowest_empty_state_shares": {"Si": 0.0, "O": 0.2, "Hf": 0.04, "Ti": 0.76, "Lu": 0.0}, "threshold_shift_V": -0.076, "largest_force_left_eV_per_angstrom": 0.116, "dopants": {"Lu": {"effective_coordination_number": 4.6, "oxygen_bond_angstrom": 2.196, "share_of_its_oxygens_on_Si": 0.3, "share_of_its_oxygens_on_Hf": 0.6}, "Ti": {"effective_coordination_number": 4.23, "oxygen_bond_angstrom": 1.865, "share_of_its_oxygens_on_Si": 0.15, "share_of_its_oxygens_on_Hf": 0.73}}, "Si_O_Si_bridges": 43, "oxygens_on_one_Si": 10, "O_O_bonds": 0}, "structure_from_the_learned_potentials": {"cell_angstrom": [10.5, 10.5, 29.0], "elements": "Si Si Si Si O Si O O O O O O O O Si O Si O O O O Si Si O Si O Si Si O Si O Si O O Si O O Si Si O Si O O O Si O Si O O O O O O O O Si O O O Si O O O O O O Si O O O Si O O O O Hf Hf Hf O O Hf O Hf O Hf O O Hf O O Hf Hf O O Hf Hf O O Hf Hf O O O O Hf O O Hf O Hf O O Hf O O O O O O O Hf O O O O Hf Hf O O O O O Hf Hf O O O O O O O O Hf Hf O O Ti O O Ti O Ti O Lu O O O O Ti O O Ti Ti O O O Lu", "tags": "10110101010010101001100110010000001010010001110011011111001011010101111012222222211112211112212111111122111221212121221211121121221112221212222211111111111111111111111", "positions_angstrom": [[4.349, 10.328, 14.593], [0.029, 0.477, 6.261], [2.892, 9.825, 11.827], [1.323, 0.915, 9.886], [0.359, 4.674, 5.622], [9.195, 2.417, 10.945], [9.82, 3.483, 7.644], [7.947, 1.366, 11.323], [0.684, 6.24, 7.832], [7.861, 2.129, 14.688], [0.181, 1.954, 5.61], [3.672, 9.9, 7.913], [10.082, 7.3, 10.287], [10.15, 7.222, 5.633], [4.439, 4.058, 9.495], [7.643, 7.976, 5.711], [10.33, 6.064, 9.231], [6.54, 6.491, 7.509], [8.519, 3.264, 5.341], [3.701, 9.311, 10.535], [8.522, 8.276, 12.243], [5.299, 6.483, 8.521], [2.772, 0.63, 7.312], [2.435, 3.874, 12.097], [7.197, 0.009, 10.608], [7.267, 3.893, 7.563], [9.726, 9.904, 8.782], [2.008, 4.914, 10.925], [4.418, 3.445, 8.012], [9.18, 8.419, 6.137], [9.658, 9.838, 5.462], [4.358, 3.107, 6.442], [4.987, 6.878, 5.43], [2.139, 1.494, 8.54], [8.389, 4.422, 12.767], [1.559, 10.446, 6.47], [6.06, 5.062, 18.187], [0.732, 6.16, 6.202], [6.57, 6.749, 5.92], [5.903, 10.495, 9.59], [3.713, 6.039, 6.093], [9.44, 8.628, 7.756], [3.912, 6.239, 7.697], [4.822, 3.139, 10.747], [4.627, 9.474, 9.229], [2.311, 6.402, 11.512], [8.556, 4.02, 8.518], [9.779, 0.637, 7.706], [1.838, 8.751, 12.412], [8.525, 5.719, 11.829], [2.232, 6.563, 5.7], [0.046, 1.826, 10.318], [5.468, 5.334, 9.609], [6.624, 10.115, 12.079], [8.356, 3.229, 9.858], [9.441, 7.064, 11.792], [7.074, 5.351, 5.27], [8.817, 5.601, 8.841], [6.986, 3.65, 12.65], [9.993, 3.36, 6.033], [0.524, 4.938, 10.222], [2.185, 0.686, 11.248], [3.708, 4.437, 5.745], [0.661, 9.954, 9.521], [3.584, 1.677, 6.353], [8.872, 4.776, 14.297], [7.146, 3.866, 5.939], [2.941, 4.624, 9.656], [5.268, 8.012, 9.06], [8.46, 9.944, 9.785], [1.723, 7.177, 12.808], [5.812, 2.971, 5.708], [7.703, 0.17, 20.019], [0.64, 6.684, 23.677], [7.643, 6.683, 23.67], [4.143, 0.064, 22.199], [5.892, 2.729, 23.3], [7.642, 0.066, 22.201], [5.892, 4.2, 21.907], [9.395, 6.728, 21.714], [9.392, 2.729, 23.306], [3.399, 0.946, 15.225], [5.812, 1.383, 19.56], [4.829, 2.267, 13.403], [1.84, 1.526, 16.332], [5.894, 6.727, 21.714], [9.393, 4.2, 21.916], [6.672, 1.696, 13.2], [4.098, 0.353, 20.126], [8.326, 3.911, 16.807], [7.411, 9.015, 13.712], [7.643, 5.314, 22.197], [7.638, 3.877, 23.727], [9.57, 3.461, 19.293], [0.643, 5.316, 22.202], [7.561, 9.34, 18.321], [3.171, 8.364, 18.786], [2.935, 0.562, 17.833], [3.853, 4.441, 18.069], [2.396, 1.538, 19.541], [2.551, 3.42, 16.809], [2.026, 5.789, 17.989], [2.389, 1.48, 21.717], [2.391, 9.452, 21.916], [9.461, 1.456, 19.442], [9.327, 5.834, 18.15], [0.35, 4.706, 16.188], [0.64, 0.067, 22.203], [5.894, 1.477, 21.717], [4.216, 9.482, 17.617], [2.389, 6.731, 21.719], [7.673, 5.424, 20.113], [4.142, 5.315, 22.198], [0.692, 7.209, 16.04], [4.144, 6.681, 23.672], [3.906, 10.006, 13.064], [9.391, 9.451, 21.911], [4.143, 3.874, 23.725], [4.594, 2.714, 18.825], [5.893, 9.449, 21.91], [0.69, 4.143, 18.294], [8.909, 0.426, 17.744], [0.34, 7.997, 19.522], [0.642, 1.434, 23.678], [7.886, 7.868, 19.638], [2.113, 6.993, 19.632], [2.392, 2.728, 23.303], [5.817, 8.103, 18.16], [7.641, 9.125, 23.727], [0.639, 9.126, 23.728], [8.739, 8.513, 16.863], [7.366, 2.604, 19.167], [6.041, 6.597, 19.507], [2.391, 7.979, 23.304], [4.143, 9.124, 23.726], [0.642, 3.877, 23.73], [0.662, 0.524, 20.125], [7.642, 1.434, 23.676], [4.103, 5.809, 19.858], [4.142, 1.432, 23.672], [2.392, 4.201, 21.914], [9.392, 1.48, 21.72], [5.893, 7.977, 23.3], [9.391, 7.978, 23.3], [0.558, 5.517, 20.1], [8.902, 9.936, 14.554], [9.694, 10.112, 16.188], [9.496, 3.271, 12.27], [5.984, 0.045, 14.488], [9.517, 6.841, 19.732], [10.461, 1.929, 15.539], [9.143, 3.166, 15.364], [5.917, 0.112, 17.967], [4.718, 6.683, 14.71], [0.13, 6.848, 12.908], [4.222, 8.999, 15.618], [2.314, 3.569, 19.391], [2.487, 6.699, 14.178], [1.826, 5.907, 15.977], [6.745, 7.442, 14.628], [0.724, 2.015, 18.152], [4.296, 3.718, 12.468], [7.85, 4.229, 18.568], [3.868, 5.741, 16.353], [4.738, 5.233, 13.219], [0.915, 10.117, 16.257], [9.261, 6.364, 16.075]]}, "structure_after_r2SCAN": {"cell_angstrom": [10.5, 10.5, 29.0], "elements": "Si Si Si Si O Si O O O O O O O O Si O Si O O O O Si Si O Si O Si Si O Si O Si O O Si O O Si Si O Si O O O Si O Si O O O O O O O O Si O O O Si O O O O O O Si O O O Si O O O O Hf Hf Hf O O Hf O Hf O Hf O O Hf O O Hf Hf O O Hf Hf O O Hf Hf O O O O Hf O O Hf O Hf O O Hf O O O O O O O Hf O O O O Hf Hf O O O O O Hf Hf O O O O O O O O Hf Hf O O Ti O O Ti O Ti O Lu O O O O Ti O O Ti Ti O O O Lu", "tags": "10110101010010101001100110010000001010010001110011011111001011010101111012222222211112211112212111111122111221212121221211121121221112221212222211111111111111111111111", "positions_angstrom": [[4.211, 10.249, 14.514], [0.029, 0.477, 6.261], [2.813, 9.785, 11.755], [1.31, 0.931, 9.88], [0.359, 4.674, 5.622], [9.164, 2.4, 10.936], [9.82, 3.483, 7.644], [7.928, 1.334, 11.287], [0.684, 6.24, 7.832], [7.711, 2.063, 14.558], [0.181, 1.954, 5.61], [3.672, 9.9, 7.913], [10.033, 7.309, 10.259], [10.15, 7.222, 5.633], [4.405, 4.065, 9.49], [7.643, 7.976, 5.711], [10.315, 6.073, 9.212], [6.54, 6.491, 7.509], [8.519, 3.264, 5.341], [3.641, 9.274, 10.48], [8.286, 8.23, 12.11], [5.299, 6.483, 8.521], [2.772, 0.63, 7.312], [2.277, 3.834, 12.05], [7.167, 0.003, 10.558], [7.267, 3.893, 7.563], [9.726, 9.904, 8.782], [1.928, 4.907, 10.892], [4.418, 3.445, 8.012], [9.18, 8.419, 6.137], [9.658, 9.838, 5.462], [4.358, 3.107, 6.442], [4.987, 6.878, 5.43], [2.139, 1.494, 8.54], [8.245, 4.401, 12.668], [1.559, 10.446, 6.47], [5.819, 5.017, 18.021], [0.732, 6.16, 6.202], [6.57, 6.749, 5.92], [5.878, 10.493, 9.535], [3.713, 6.039, 6.093], [9.44, 8.628, 7.756], [3.912, 6.239, 7.697], [4.723, 3.108, 10.733], [4.613, 9.458, 9.211], [2.161, 6.402, 11.48], [8.556, 4.02, 8.518], [9.779, 0.637, 7.706], [1.678, 8.772, 12.296], [8.424, 5.683, 11.718], [2.232, 6.563, 5.7], [0.034, 1.838, 10.323], [5.45, 5.325, 9.607], [6.505, 10.149, 12.004], [8.338, 3.213, 9.845], [9.285, 7.063, 11.708], [7.074, 5.351, 5.27], [8.817, 5.601, 8.841], [6.861, 3.609, 12.518], [9.993, 3.36, 6.033], [0.462, 4.906, 10.174], [2.187, 0.702, 11.23], [3.708, 4.437, 5.745], [0.654, 9.963, 9.528], [3.584, 1.677, 6.353], [8.639, 4.782, 14.211], [7.146, 3.866, 5.939], [2.917, 4.66, 9.659], [5.276, 8.004, 9.071], [8.44, 9.936, 9.755], [1.541, 7.212, 12.733], [5.812, 2.971, 5.708], [7.431, 0.105, 19.865], [0.36, 6.633, 23.515], [7.363, 6.632, 23.508], [3.863, 0.014, 22.037], [5.612, 2.678, 23.138], [7.362, 0.016, 22.039], [5.612, 4.149, 21.745], [9.114, 6.677, 21.552], [9.111, 2.678, 23.144], [3.192, 0.844, 15.072], [5.544, 1.331, 19.405], [4.678, 2.241, 13.376], [1.63, 1.469, 16.163], [5.613, 6.676, 21.552], [9.113, 4.149, 21.754], [6.508, 1.674, 13.087], [3.831, 0.281, 19.956], [8.132, 3.775, 16.684], [7.222, 8.977, 13.624], [7.363, 5.264, 22.035], [7.358, 3.826, 23.565], [9.315, 3.409, 19.158], [0.363, 5.266, 22.04], [7.287, 9.288, 18.186], [2.887, 8.296, 18.638], [2.689, 0.533, 17.689], [3.599, 4.371, 17.92], [2.113, 1.49, 19.384], [2.346, 3.335, 16.654], [1.768, 5.719, 17.836], [2.109, 1.429, 21.555], [2.111, 9.402, 21.754], [9.185, 1.407, 19.284], [9.038, 5.768, 17.985], [0.129, 4.671, 16.037], [0.36, 0.016, 22.041], [5.614, 1.426, 21.555], [3.954, 9.45, 17.527], [2.108, 6.68, 21.557], [7.401, 5.354, 19.958], [3.862, 5.264, 22.036], [0.434, 7.186, 15.914], [3.864, 6.631, 23.511], [3.839, 9.839, 12.992], [9.111, 9.4, 21.749], [3.863, 3.823, 23.563], [4.347, 2.674, 18.695], [5.613, 9.398, 21.748], [0.419, 4.083, 18.136], [8.649, 0.36, 17.593], [0.071, 7.92, 19.334], [0.362, 1.383, 23.516], [7.618, 7.802, 19.486], [1.848, 6.922, 19.476], [2.112, 2.678, 23.141], [5.538, 8.069, 18.068], [7.361, 9.074, 23.565], [0.359, 9.076, 23.566], [8.482, 8.434, 16.751], [7.121, 2.535, 19.029], [5.772, 6.529, 19.353], [2.111, 7.928, 23.142], [3.863, 9.073, 23.565], [0.362, 3.826, 23.568], [0.38, 0.469, 19.962], [7.362, 1.383, 23.514], [3.834, 5.745, 19.706], [3.861, 1.381, 23.51], [2.112, 4.15, 21.752], [9.112, 1.429, 21.558], [5.612, 7.926, 23.138], [9.111, 7.927, 23.138], [0.283, 5.458, 19.936], [8.756, 9.835, 14.427], [9.476, 10.005, 16.094], [9.409, 3.267, 12.268], [5.837, 0.003, 14.419], [9.245, 6.781, 19.57], [10.304, 1.899, 15.338], [8.979, 3.118, 15.222], [5.663, 0.074, 17.815], [4.512, 6.681, 14.636], [-0.053, 6.9, 12.863], [4.066, 8.933, 15.54], [2.046, 3.52, 19.229], [2.299, 6.744, 14.102], [1.582, 5.894, 15.856], [6.59, 7.384, 14.532], [0.463, 1.971, 17.984], [4.126, 3.673, 12.434], [7.598, 4.162, 18.42], [3.619, 5.707, 16.234], [4.567, 5.204, 13.163], [0.693, 10.062, 16.18], [9.0, 6.337, 15.914]]}, "run_times": ["melt and quench of 2 cells with the learned potential PET-MAD, 64 runs (167 atoms): 2,076 to 5,847 s each on 4 vCPUs (AMD EPYC, Intel Xeon).", "r²SCAN relaxation, 128 runs (167 atoms): 122 to 1,165 s each on 16 vCPUs (AMD EPYC, Intel Xeon).", "HSE06 single point, 4 runs (167 atoms): 754 to 1,381 s each on 16 vCPUs (Intel Xeon)."]}